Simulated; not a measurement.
{"formula": "C10H9N3OS", "space_group": "P-1", "property": "electric field gradients and quadrupole couplings", "method": {"name": "r²SCAN+rVV10", "program": "dft", "known_error": "In our tests on 74 crystals, 83 quadrupole couplings of various elements lay typically 10% from the measured ones, and within 25% four times in five, though small ones can be far off."}, "notes": ["The gradients are for atoms at rest. Vzz is the tensor's principal value of largest size. A coupling is the size of eQVzz/h, for the isotope's tabulated quadrupole moment Q (Stone, IAEA, INDC(NDS)-0833, 2021). A site's number counts its element's sites in the structure's order.", "Our tests had no ²H, and no ¹⁴N in a molecule. Where water or a CH₃, NH₃ or NH₄ group turns, a measured coupling is an average, and can be far smaller.", "The remaining notes are on the crystal's structure and ground state.", "In a crystal of molecules, the gap in r²SCAN+rVV10 was typically 35 to 45% narrower than by G₀W₀ in our tests."], "caution": "Some of these results are doubtful; see the notes after them.", "structure": {"cell": {"a": 5.986, "b": 7.452, "c": 11.151, "alpha": 93.74, "beta": 101.26, "gamma": 94.67}, "sites": [["C", "2i", 0.0098, 0.12, 0.1764], ["C", "2i", 0.0282, 0.6649, 0.1862], ["C", "2i", 0.0301, 0.2234, 0.3884], ["C", "2i", 0.0827, 0.8804, 0.7189], ["C", "2i", 0.0709, 0.7762, 0.5033], ["C", "2i", 0.2143, 0.2238, 0.177], ["C", "2i", 0.233, 0.3299, 0.3877], ["C", "2i", 0.2943, 0.8266, 0.4972], ["C", "2i", 0.3182, 0.7943, 0.3745], ["C", "2i", 0.3248, 0.3295, 0.2827], ["H", "2i", 0.0785, 0.9614, 0.9059], ["H", "2i", 0.1662, 0.6225, 0.0361], ["H", "2i", 0.219, 0.2701, 0.6416], ["H", "2i", 0.2413, 0.9623, 0.7195], ["H", "2i", 0.2857, 0.2258, 0.0948], ["H", "2i", 0.3172, 0.4144, 0.4697], ["H", "2i", 0.3536, 0.7298, 0.1678], ["H", "2i", 0.4312, 0.8749, 0.5726], ["H", "2i", 0.4827, 0.412, 0.2823], ["O", "2i", 0.4885, 0.8084, 0.3257], ["N", "2i", 0.0496, 0.2884, 0.61], ["N", "2i", 0.0956, 0.7294, 0.3087], ["N", "2i", 0.1912, 0.6873, 0.1217], ["S", "2i", 0.239, 0.4274, 0.8706]], "relaxed_in": "r²SCAN+rVV10", "starting_structure": "a measured one from the Crystallography Open Database"}, "values": {"sites": {"C1": {"Vzz_1e21_V_per_m2": 3.01, "asymmetry": 0.14}, "C2": {"Vzz_1e21_V_per_m2": -2.61, "asymmetry": 0.73}, "C3": {"Vzz_1e21_V_per_m2": 2.11, "asymmetry": 0.82}, "C4": {"Vzz_1e21_V_per_m2": 3.04, "asymmetry": 0.19}, "C5": {"Vzz_1e21_V_per_m2": -3.13, "asymmetry": 0.68}, "C6": {"Vzz_1e21_V_per_m2": 3.34, "asymmetry": 0.04}, "C7": {"Vzz_1e21_V_per_m2": 2.75, "asymmetry": 0.24}, "C8": {"Vzz_1e21_V_per_m2": -0.87, "asymmetry": 0.87}, "C9": {"Vzz_1e21_V_per_m2": -2.99, "asymmetry": 0.3}, "C10": {"Vzz_1e21_V_per_m2": 3.1, "asymmetry": 0.04}, "H1": {"Vzz_1e21_V_per_m2": 2.89, "asymmetry": 0.06, "isotope": "2H", "quadrupole_coupling_size_MHz": 0.2, "highest_NQR_line_MHz": 0.153}, "H2": {"Vzz_1e21_V_per_m2": 3.24, "asymmetry": 0.17, "isotope": "2H", "quadrupole_coupling_size_MHz": 0.224, "highest_NQR_line_MHz": 0.177}, "H3": {"Vzz_1e21_V_per_m2": 2.84, "asymmetry": 0.21, "isotope": "2H", "quadrupole_coupling_size_MHz": 0.196, "highest_NQR_line_MHz": 0.157}, "H4": {"Vzz_1e21_V_per_m2": 2.77, "asymmetry": 0.06, "isotope": "2H", "quadrupole_coupling_size_MHz": 0.192, "highest_NQR_line_MHz": 0.147}, "H5": {"Vzz_1e21_V_per_m2": 2.83, "asymmetry": 0.06, "isotope": "2H", "quadrupole_coupling_size_MHz": 0.196, "highest_NQR_line_MHz": 0.15}, "H6": {"Vzz_1e21_V_per_m2": 2.86, "asymmetry": 0.07, "isotope": "2H", "quadrupole_coupling_size_MHz": 0.198, "highest_NQR_line_MHz": 0.152}, "H7": {"Vzz_1e21_V_per_m2": 3.06, "asymmetry": 0.17, "isotope": "2H", "quadrupole_coupling_size_MHz": 0.211, "highest_NQR_line_MHz": 0.167}, "H8": {"Vzz_1e21_V_per_m2": 3.01, "asymmetry": 0.09, "isotope": "2H", "quadrupole_coupling_size_MHz": 0.208, "highest_NQR_line_MHz": 0.161}, "H9": {"Vzz_1e21_V_per_m2": 2.78, "asymmetry": 0.06, "isotope": "2H", "quadrupole_coupling_size_MHz": 0.192, "highest_NQR_line_MHz": 0.147}, "O": {"Vzz_1e21_V_per_m2": -12.7, "asymmetry": 0.81, "isotope": "17O", "quadrupole_coupling_size_MHz": 7.87, "highest_NQR_line_MHz": 2.15}, "N1": {"Vzz_1e21_V_per_m2": -9.96, "asymmetry": 0.88, "Vzz_axis": "along b", "isotope": "14N", "quadrupole_coupling_size_MHz": 4.92, "highest_NQR_line_MHz": 4.77}, "N2": {"Vzz_1e21_V_per_m2": -9.52, "asymmetry": 0.6, "Vzz_axis": "at 89° to its shortest bond (to N)", "isotope": "14N", "quadrupole_coupling_size_MHz": 4.7, "highest_NQR_line_MHz": 4.24}, "N3": {"Vzz_1e21_V_per_m2": -5.83, "asymmetry": 0.58, "Vzz_axis": "at 83° to the line to its nearest atom, an H", "isotope": "14N", "quadrupole_coupling_size_MHz": 2.88, "highest_NQR_line_MHz": 2.58}, "S": {"Vzz_1e21_V_per_m2": 20.7, "asymmetry": 0.74, "isotope": "33S", "quadrupole_coupling_size_MHz": 34.7, "highest_NQR_line_MHz": 18.9}}}, "ground_state": {"method": "r²SCAN+rVV10", "program": "dft", "energy_above_hull_meV_per_atom": 216, "magnetic_order": "none"}, "notes_on_the_results": {"notes": ["By Löwdin's projections, N1's p orbital along the axis of Vzz holds 1.61 electrons, and the two across it 1.16 each on average; N2's p orbital along the axis of Vzz holds 1.55 electrons, and the two across it 1.13 each on average; N3's p orbital along the axis of Vzz holds 1.59 electrons, and the two across it 1.29 each on average. These counts move charge from anions to cations, so they compare only between sites with like neighbours, and to about 0.03 electron. In our tests such counts followed large changes of a gradient, but not always those of about 10%.", "Where the asymmetry is near 1, Vzz's sign and axis say little.", "The remaining notes are on the crystal's structure and ground state.", "Its volume ends 6% smaller than in the measured structure from which it began. The calculation leaves out thermal and zero-point expansion."]}, "run_times": {"this_property": ["r²SCAN+rVV10 single point with electric field gradients (48 atoms, 84 k-points): 10 s on 16 vCPUs (AMD EPYC).", "r²SCAN+rVV10 single point (48 atoms, 84 k-points): 42 s on 16 vCPUs (Intel Xeon).", "Together these used 14 vCPU-minutes."]}}